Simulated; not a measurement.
{"material": "amorphous SiO₂/largely crystalline HfO₂ with an oxide layer of Ba", "family": "dipole layers between amorphous silica and largely crystalline hafnia", "design": {"dopant": "Ba", "codopant": null, "share": 50}, "added_cations_1e14_per_cm2": {"Ba": 7.26}, "method": "Learned potentials made this structure. NEP89 quenched the two films, and PET-MAD relaxed them, and then, with every mass set to 25 u, melted the middle of the stack at 5000 K, held it at 3200 K for 4.5 ps, cooled it to 1400 K in 9 ps and then to 100 K, and relaxed it. r²SCAN at 500 eV (PAW, Γ point, dipole correction) then relaxed it for up to 12 steps, towards 0.12 eV/Å. Atoms tagged 0 stayed where the potentials put them, and those tagged 2 moved as one body. The undoped stacks' and crystalline oxides' values were calculated beforehand in the DFT code, with the same PAW files. A threshold shift is the vacuum step of a blank, which is the same stack with a layer of HfO₂, less this stack's.", "check_against_measurements": "This method missed its check: for six elements, differences between mean shifts were 0.32 V off, where 0.25 was allowed and predicting no change gives 0.44. That supports a large change's direction, and not its size. The other quantities are unchecked. No measured shift was compared for Ba.", "limits": "There is no silicon channel, gate metal or fixed charge, and the layer was put at the interface by hand. The potentials have no explicit long-range electrostatics. PET-MAD's energies favour large dipoles more than r²SCAN's do, so it probably exaggerates differences between layers. The slab's free faces can set its gap. The melt's height is fixed by an assumed volume for each oxide, which the added thickness mostly repeats.", "note": "This is one small glass. Its step scatters from glass to glass by 0.6 to 1.2 V, depending on the layer, so only the mean of many is a prediction. A state's shares are as the DFT code divides it among the atoms, and another division would give other shares.", "zero_of_the_shifts": "The blank only adds HfO₂ to HfO₂, which should shift nothing, yet its vacuum step lies 0.26 ± 0.05 V from that of the stack with no layer, for an unknown cause. So the zero of these shifts is unsure by about that much, and those from the blank were mostly more negative than the measured ones.", "threshold_shift_of_all_cells_V": {"mean": -1.329, "standard_error": 0.079, "cells": 126, "mean_from_the_stack_with_no_layer": -1.066}, "r2SCAN": {"vacuum_step_hafnia_less_silica_eV": -0.417, "slab_gap_eV": 4.258, "highest_filled_state_shares": {"O": 0.96, "Si": 0.0, "Hf": 0.04, "Ba": 0.0}, "lowest_empty_state_shares": {"O": 0.61, "Si": 0.06, "Hf": 0.18, "Ba": 0.14}, "threshold_shift_V": -1.969, "largest_force_left_eV_per_angstrom": 1.467, "dopants": {"Ba": {"effective_coordination_number": 5.73, "oxygen_bond_angstrom": 2.681, "share_of_its_oxygens_on_Si": 0.65, "share_of_its_oxygens_on_Hf": 0.39}}, "Si_O_Si_bridges": 41, "oxygens_on_one_Si": 14, "O_O_bonds": 0}, "structure_from_the_learned_potentials": {"cell_angstrom": [10.5, 10.5, 30.0], "elements": "O Si Si Si O O O Si O O O Si Si O Si O Si Si Si O Si O O Si O O O Si Si O O O O O Si O O Si O O Si O O O O Si O O Si O O O O Si O Si O O O Si Si O O Si O O O O O O O O Hf O O Hf O O O O Hf O O Hf Hf O Hf O O O Hf O Hf O O O O O Hf O Hf O O O Hf O O Hf O O Hf Hf O O Hf O O O O Hf Hf O O O O Hf O Hf O O Hf O O O Hf O O O Hf O Hf O O Hf Ba Ba O Ba Ba O O O O Ba O Ba Ba Ba O O", "tags": "1110001111100100011011100101100111000101100000110010101100000111001000012121221112122112221111122121211122121111212222112211112222121122222211211111111111111111", "positions_angstrom": [[3.511, 2.19, 11.842], [3.568, 3.822, 11.557], [6.293, 7.505, 9.334], [1.159, 3.825, 6.154], [6.919, 7.622, 6.169], [6.469, 1.469, 6.391], [9.932, 4.327, 10.153], [8.626, 3.645, 10.95], [9.115, 2.821, 12.2], [7.618, 2.905, 9.926], [5.766, 4.109, 14.914], [8.874, 3.632, 6.479], [10.361, 4.846, 8.654], [4.903, 0.968, 13.865], [3.841, 4.795, 5.958], [1.033, 4.197, 7.74], [7.846, 0.888, 7.068], [7.061, 1.384, 9.964], [4.772, 10.199, 9.952], [4.77, 3.497, 5.558], [7.332, 6.218, 12.096], [10.118, 0.822, 10.502], [2.334, 8.026, 12.909], [8.081, 8.376, 7.053], [1.217, 0.791, 8.39], [8.612, 7.046, 12.52], [1.856, 8.238, 7.571], [0.837, 0.223, 17.281], [0.621, 10.453, 9.671], [8.982, 2.022, 6.772], [10.392, 9.069, 9.023], [3.892, 6.032, 14.531], [7.225, 0.716, 11.402], [7.168, 6.77, 18.868], [2.26, 1.358, 7.288], [3.602, 4.779, 7.557], [3.718, 9.927, 8.781], [10.27, 9.17, 14.901], [2.317, 4.683, 5.365], [5.471, 1.111, 9.609], [3.93, 0.848, 12.627], [7.567, 8.204, 8.613], [1.594, 2.268, 6.139], [10.159, 4.002, 5.528], [4.715, 6.122, 5.636], [6.066, 3.047, 6.442], [2.107, 4.346, 11.83], [5.601, 8.82, 9.943], [0.318, 7.854, 8.047], [0.245, 6.421, 8.82], [1.545, 9.728, 10.895], [8.157, 9.908, 6.512], [2.531, 0.167, 13.198], [4.162, 3.597, 8.499], [7.662, 4.703, 11.732], [5.084, 5.169, 13.92], [7.372, 3.883, 5.917], [3.384, 2.216, 8.1], [7.768, 0.681, 8.654], [3.17, 9.232, 7.405], [5.41, 7.195, 6.646], [4.08, 4.003, 10.031], [6.686, 6.745, 10.679], [1.689, 9.409, 12.514], [5.585, 6.609, 8.161], [2.811, 0.039, 6.511], [4.319, 10.226, 11.51], [9.612, 7.793, 6.926], [8.996, 4.578, 7.802], [4.389, 8.449, 6.714], [5.712, 3.369, 8.014], [4.725, 4.393, 12.518], [4.236, 0.0, 24.206], [1.882, 10.378, 18.46], [5.708, 0.001, 22.821], [2.768, 10.465, 20.259], [2.944, 8.758, 24.578], [8.229, 7.0, 22.627], [1.926, 8.753, 21.015], [7.154, 8.772, 21.037], [8.429, 3.368, 20.577], [8.232, 3.5, 22.628], [10.079, 4.82, 17.409], [4.236, 3.501, 24.209], [6.82, 5.254, 23.113], [4.648, 3.248, 19.109], [0.603, 5.182, 19.13], [5.704, 7.002, 22.819], [0.137, 1.75, 24.629], [0.137, 8.752, 24.632], [10.283, 3.106, 16.334], [8.655, 2.075, 16.058], [6.046, 1.643, 19.148], [9.503, 1.729, 20.436], [4.224, 5.399, 20.436], [2.983, 0.002, 22.62], [5.384, 8.75, 24.634], [1.709, 6.775, 18.843], [9.488, 3.5, 24.209], [6.984, 5.237, 21.013], [1.57, 5.255, 23.107], [6.939, 1.86, 21.004], [0.27, 3.864, 14.667], [7.485, 0.15, 18.966], [1.574, 1.753, 23.106], [0.452, 7.004, 22.816], [1.861, 3.709, 18.814], [6.824, 1.751, 23.114], [2.143, 1.77, 20.909], [6.168, 1.301, 17.114], [5.43, 8.055, 17.957], [8.246, 7.134, 20.526], [5.708, 3.502, 22.822], [1.737, 5.194, 20.974], [1.572, 8.753, 23.105], [0.457, 0.002, 22.816], [0.135, 5.252, 24.632], [5.382, 5.252, 24.635], [9.554, 8.59, 20.168], [3.037, 3.586, 20.409], [9.486, 7.002, 24.209], [8.234, 10.495, 22.628], [7.234, 3.513, 18.937], [9.804, 0.148, 17.786], [4.528, 0.55, 19.7], [7.951, 0.181, 16.919], [2.981, 3.503, 22.625], [9.491, 10.499, 24.208], [8.195, 5.254, 24.582], [8.197, 1.753, 24.584], [8.658, 10.332, 20.525], [2.941, 5.257, 24.578], [4.245, 8.552, 16.516], [5.055, 6.094, 17.708], [6.822, 8.751, 23.112], [2.977, 7.011, 22.623], [0.456, 3.504, 22.816], [2.945, 1.754, 24.578], [4.233, 7.003, 24.207], [5.385, 1.751, 24.635], [2.935, 7.059, 20.452], [9.464, 5.205, 20.274], [8.195, 8.751, 24.585], [5.856, 5.067, 19.28], [4.745, 8.552, 14.072], [4.087, 2.563, 16.324], [10.281, 7.567, 15.104], [8.165, 6.509, 16.231], [7.235, 2.208, 13.79], [1.206, 1.708, 16.646], [0.212, 9.567, 13.296], [8.861, 9.914, 15.143], [4.219, 8.276, 19.574], [2.29, 7.063, 16.345], [7.04, 8.827, 16.899], [0.568, 6.002, 12.956], [0.828, 2.178, 12.623], [8.674, 9.278, 11.23], [6.251, 6.29, 13.354], [0.952, 9.697, 15.96]]}, "structure_after_r2SCAN": {"cell_angstrom": [10.5, 10.5, 30.0], "elements": "O Si Si Si O O O Si O O O Si Si O Si O Si Si Si O Si O O Si O O O Si Si O O O O O Si O O Si O O Si O O O O Si O O Si O O O O Si O Si O O O Si Si O O Si O O O O O O O O Hf O O Hf O O O O Hf O O Hf Hf O Hf O O O Hf O Hf O O O O O Hf O Hf O O O Hf O O Hf O O Hf Hf O O Hf O O O O Hf Hf O O O O Hf O Hf O O Hf O O O Hf O O O Hf O Hf O O Hf Ba Ba O Ba Ba O O O O Ba O Ba Ba Ba O O", "tags": "1110001111100100011011100101100111000101100000110010101100000111001000012121221112122112221111122121211122121111212222112211112222121122222211211111111111111111", "positions_angstrom": [[3.636, 2.244, 11.795], [3.662, 3.882, 11.535], [6.289, 7.506, 9.312], [1.159, 3.825, 6.154], [6.919, 7.622, 6.169], [6.469, 1.469, 6.391], [9.944, 4.318, 10.149], [8.631, 3.617, 10.923], [9.097, 2.785, 12.169], [7.642, 2.93, 9.849], [5.901, 4.491, 15.028], [8.874, 3.632, 6.479], [10.361, 4.846, 8.654], [4.99, 0.917, 13.738], [3.841, 4.795, 5.958], [1.033, 4.197, 7.74], [7.846, 0.888, 7.068], [7.027, 1.436, 9.92], [4.803, 10.206, 9.905], [4.77, 3.497, 5.558], [7.402, 6.21, 11.946], [10.063, 0.835, 10.426], [2.373, 8.079, 12.801], [8.081, 8.376, 7.053], [1.217, 0.791, 8.39], [8.72, 7.037, 12.227], [1.856, 8.238, 7.571], [0.562, 0.078, 17.028], [0.605, 10.466, 9.642], [8.982, 2.022, 6.772], [10.392, 9.069, 9.023], [4.094, 6.43, 14.403], [7.122, 0.818, 11.38], [6.892, 6.783, 18.076], [2.26, 1.358, 7.288], [3.602, 4.779, 7.557], [3.718, 9.927, 8.781], [10.132, 9.162, 14.487], [2.317, 4.683, 5.365], [5.458, 1.124, 9.516], [3.976, 0.861, 12.521], [7.567, 8.204, 8.613], [1.594, 2.268, 6.139], [10.159, 4.002, 5.528], [4.715, 6.122, 5.636], [6.066, 3.047, 6.442], [2.166, 4.356, 11.655], [5.645, 8.835, 9.927], [0.318, 7.854, 8.047], [0.245, 6.421, 8.82], [1.653, 9.854, 10.782], [8.157, 9.908, 6.512], [2.562, 0.231, 13.116], [4.162, 3.597, 8.499], [7.657, 4.657, 11.707], [5.159, 5.375, 13.925], [7.372, 3.883, 5.917], [3.384, 2.216, 8.1], [7.768, 0.681, 8.654], [3.17, 9.232, 7.405], [5.41, 7.195, 6.646], [4.232, 4.047, 10.024], [6.628, 6.655, 10.592], [1.754, 9.457, 12.377], [5.585, 6.609, 8.161], [2.811, 0.039, 6.511], [4.352, 10.208, 11.454], [9.612, 7.793, 6.926], [8.996, 4.578, 7.802], [4.389, 8.449, 6.714], [5.712, 3.369, 8.014], [4.722, 4.466, 12.607], [3.996, -0.021, 23.426], [1.705, 10.02, 18.009], [5.468, -0.02, 22.042], [2.77, 10.379, 19.646], [2.704, 8.736, 23.799], [7.988, 6.978, 21.847], [1.738, 8.707, 20.287], [6.871, 8.719, 20.238], [8.168, 3.396, 19.801], [7.992, 3.479, 21.848], [9.769, 5.039, 16.841], [3.996, 3.48, 23.429], [6.58, 5.232, 22.333], [4.311, 3.307, 18.34], [0.34, 5.441, 18.494], [5.463, 6.98, 22.039], [-0.103, 1.729, 23.85], [-0.103, 8.731, 23.852], [10.445, 3.197, 16.184], [8.898, 2.066, 15.758], [5.834, 1.743, 18.416], [9.144, 1.703, 19.596], [3.973, 5.266, 19.92], [2.743, -0.02, 21.841], [5.144, 8.728, 23.855], [1.605, 6.916, 18.202], [9.248, 3.479, 23.43], [6.687, 5.256, 20.221], [1.33, 5.234, 22.328], [6.629, 1.862, 20.232], [0.676, 3.792, 14.518], [6.96, -0.098, 18.299], [1.333, 1.731, 22.326], [0.212, 6.983, 22.037], [1.335, 3.797, 18.043], [6.583, 1.73, 22.335], [1.996, 1.748, 20.114], [6.243, 1.385, 16.414], [5.44, 8.506, 17.712], [7.979, 7.039, 19.782], [5.468, 3.48, 22.042], [1.487, 5.222, 20.219], [1.332, 8.732, 22.325], [0.217, -0.019, 22.036], [-0.105, 5.231, 23.852], [5.142, 5.231, 23.855], [9.315, 8.463, 19.485], [2.684, 3.591, 19.608], [9.246, 6.98, 23.429], [7.994, 10.474, 21.849], [6.919, 3.577, 18.216], [9.527, -0.118, 17.56], [4.242, 0.68, 18.638], [7.85, 0.146, 16.356], [2.741, 3.482, 21.845], [9.251, 10.477, 23.428], [7.954, 5.232, 23.803], [7.957, 1.732, 23.804], [8.407, 10.232, 19.699], [2.701, 5.236, 23.798], [4.244, 9.189, 16.318], [4.376, 6.719, 17.758], [6.582, 8.73, 22.332], [2.736, 6.989, 21.843], [0.216, 3.482, 22.037], [2.704, 1.733, 23.798], [3.993, 6.982, 23.427], [5.145, 1.73, 23.855], [2.934, 7.118, 19.693], [9.188, 5.219, 19.621], [7.954, 8.729, 23.805], [5.472, 5.141, 18.585], [5.138, 8.741, 13.982], [3.624, 1.474, 16.021], [10.192, 7.578, 14.722], [8.021, 6.429, 15.673], [7.109, 2.538, 13.793], [1.055, 1.556, 16.604], [0.215, 9.623, 12.97], [8.702, 9.905, 14.591], [4.164, 8.7, 19.382], [2.348, 7.53, 15.918], [6.843, 8.833, 16.186], [0.662, 6.012, 12.784], [0.854, 2.188, 12.411], [8.603, 9.393, 11.206], [6.38, 6.381, 13.22], [0.707, 9.777, 15.58]]}, "run_times": ["melt and quench of 2 cells with the learned potential PET-MAD, 64 runs (160 atoms): 2,282 to 7,462 s each on 4 vCPUs (AMD EPYC, Intel Xeon).", "r²SCAN relaxation, 126 runs (160 atoms): 100 to 864 s each on 16 vCPUs (AMD EPYC, Intel Xeon).", "HSE06 single point, 4 runs (160 atoms): 441 to 710 s each on 16 vCPUs (AMD EPYC, Intel Xeon)."]}